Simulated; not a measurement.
{"step": "SiH2I2* → SiH2I* + I*", "covered_by": "F*, 18 in the cell, or 14.5 a nm²", "face": "tetragonal MoSi₂(112)", "about": "Part of a network of reactions for the thermal atomic layer deposition of MoSi2 on itself. The slab was cut from the crystal at rev-vdW-DF2's lattice (a = 3.215, c = 7.867 Å), and is 8.3 Å thick, with its lowest 57% of atoms held and Si outermost. In rev-vdW-DF2 it had the lowest surface energy of 19 endings of 9 low-index faces that aren't polar, each in its smallest cell, at chemical potentials midway between those of the film's equilibria with its two neighbouring solids. In rev-vdW-DF2's tests of this slab with Cl, CO and an adatom, a finer k-mesh than the energies' moved an energy of adsorption by up to 0.02 eV (1.8%), a wider cell (where the site was the same) by 0.03 eV (2.3%), and more held layers by 0.09 eV (7.4%), where the percentages are of those energies' mean size. Its outer atoms shift off their symmetric places, in patterns that lie within 0.02 eV a cell of one another. The film is taken to be this form of the crystal, though it may grow in another, or be amorphous.", "method": "Plane-wave PAW DFT in our DFT code. rev-vdW-DF2 made the structures and vibrations, from starts that learned potentials proposed, and r²SCAN+rVV10, optB88-vdW and RPBE are single points on those structures. optB88-vdW is close kin to rev-vdW-DF2, so their agreement shows little. RPBE has no dispersion, so it binds large fragments too weakly, to the slab and to each other. A star marks what is adsorbed. Energies are electronic, with no zero-point energy unless they say so. PET-MAD ran with D3 dispersion. The slab is Mo24Si60, with its lowest 48 atoms held, in a cell of 1.24 nm² by 25 Å, with a dipole correction. Its k-mesh is 2×2 shifted for structures and 3×3 for energies, which are extrapolated from a Gaussian smearing of 0.2 eV. Each energy had a search for lower electronic states. rev-vdW-DF2's also tested for a magnet, and the other methods have spin only where it found one. In a bond or a structure the slab's atoms are marked (s) and the layer's (l), and z is from the slab's highest atom under the layer alone. Atoms count as bonded within 1.22 times the sum of their covalent radii plus 0.1 Å, and hollows of different stacking aren't told apart. Wavenumbers are with the slab held still, so by the reduced mass the stretch of a bond to one of its atoms is too low, by up to about half where that atom is much the lighter. The layer is held still too, so the stretch of a heavy atom's bond to one of its light atoms can be several times too low. The layer's copies are spectators, and whatever the equation names is added to them. Every structure has that same count, which stay whole on the slab but are arranged anew, and its energy is taken against the layer alone, as its own search arranged it, which needn't be the lowest way. What is added can squeeze the spectators into the rest of a small cell, which can cost more than on a wide face at this coverage. Only a metal atom that is added, bare or in a complex, may bond to spectators, and not if one of its ligands is their like. Any other bond to one counts as another species, and so as another step. Whether such a layer would form, or last at a process's temperature, isn't tested here. Each reactant and product is at its lowest found, in a cell of its own with the whole layer. But SiH2I2* was sought by landing the free molecule, so a lower form may lie behind a barrier. A path may pass through such a form, and the values still count from the given one.", "the_layer_alone_in_rev-vdW-DF2": {"copies_by_their_bonds": {"F to 1 Si": 13, "F to 1 Mo and 1 Si": 3, "F to 2 Si": 2}, "it_rebuilds_the_face": "It moves atoms of the slab by up to about 1.5 Å."}, "search": "The learned potential PET-MAD began 36 scans and 80 guesses with the bonds half made, tried tops in 144 further arrangements of the spectators, and refined the lowest. DFT tried 1 of its lowest paths, and a lower one may exist. Moves between sites, of the spectators too, are taken to be faster than the step.", "known_errors": ["Against 15 barriers of small molecules on Ru, Rh, Ir and NiAl, derived from measurements (three are those of functionals that match molecular beams, one of them RPBE), the mean absolute error was 0.41 eV (46% of the mean size) in rev-vdW-DF2, 0.50 (55%) in r²SCAN+rVV10, 0.35 (39%) in optB88-vdW and 0.16 (18%) in RPBE. On average rev-vdW-DF2 put the 7 from the gas 0.56 eV (77%) too low, the 5 splittings on the surface 0.29 eV (31%) too low and the 3 recombinations 0.28 eV (22%) too high. In rev-vdW-DF2, 29 differences between them of over 0.2 eV (0.87 on average) were 58% off, and 86% had the right sign. So rev-vdW-DF2 missed our pass mark (0.2 eV and 25%, with differences under 50% off and 85% right in sign). RPBE met it. Trends between faces are barely tested. No measured case had a halogen, a precursor or a large ligand, or was on Mo or a silicide.", "That check is of clean faces. Among spectators only two values were checked, water's binding among O on Ru and CO's barrier to burning among O on Rh (with 0.44 of a layer, against the measured 0.5), and the mean absolute error was 0.18 eV (20% of the mean size) in rev-vdW-DF2, 0.33 (37%) in r²SCAN+rVV10, 0.18 (21%) in optB88-vdW and 0.27 (30%) in RPBE. These are too few for a pass.", "A lower arrangement may exist. A fragment that is no step's reactant has seldom had such a start.", "Of 161 random states and tops on covered faces, a search twice as long from another seed found one lower by over 0.1 eV for 29 (18%), by 1.12 eV at most, and only a higher one for 25. It found one for 1 of the 2 that had none.", "In 14 random cases with no spin in the narrower cells, VASP's r²SCAN+rVV10 gave the saddles' heights over their two ends within 0.008 eV of this program's on average (1.0% of their mean size), and 0.04 eV at worst."], "outcome": "On the lowest proposed path DFT couldn't converge this step's saddle, so the barrier is only an estimate, which may be too high or too low. The top is no stationary point: DFT relaxed it with its reacting coordinates held where PET-MAD's path was highest, and with springs on any other bond within the adsorbate that was about to part. Its distances from the slab were held too, as a first relaxation slid away from that point or was otherwise unsound. ", "top_above_the_reactants_eV": {"clean": {"rev-vdW-DF2": 0.18, "r²SCAN+rVV10": 0.22, "optB88-vdW": 0.23, "RPBE": 0.19}}, "top_above_the_free_molecule_eV": {"clean": {"rev-vdW-DF2": -0.46, "r²SCAN+rVV10": -0.43, "optB88-vdW": -0.48, "RPBE": 0.36}}, "top_above_the_products_eV": {"clean": {"rev-vdW-DF2": 1.51, "r²SCAN+rVV10": 1.69, "optB88-vdW": 1.58, "RPBE": 1.55}}, "reaction_energy_eV": {"covered": {"rev-vdW-DF2": 0.25, "r²SCAN+rVV10": -0.27, "optB88-vdW": 0.2, "RPBE": 1.5, "range": "1.77 eV, 319% of their mean size (0.52 eV without RPBE)", "signs": "differ"}, "clean": {"rev-vdW-DF2": -1.33, "r²SCAN+rVV10": -1.47, "optB88-vdW": -1.35, "RPBE": -1.36}}, "in_rev-vdW-DF2": {"apart": {"SiH2I2*": "it lies clear of the slab", "I*": "I to 1 Si", "SiH2I*": "Si to 1 Si"}, "at_the_top": {"bonds_to_the_slab_Å": {"Si2–Si(s)": [2.78], "I5–Si(s)": [2.82]}, "own_bonds_Å": {"I1–Si2": 2.4, "Si2–H3": 1.47, "Si2–H4": 1.52, "Si2–I5": 2.76}, "bader_charge_e": 0.27, "bader_charges_e": {"I1": -0.42, "Si2": 2.06, "H3": -0.55, "H4": -0.61, "I5": -0.21}, "work_function_eV": {"the_layer_alone": 6.87, "with_it": 5.66}, "wavenumbers_cm-1": "17i 24 43 64 73 78 137 158 380 528 622 673 763 1813 2263", "to_the_nearest_spectators_Å": ["H3–F(l) 2.29", "I5–F(l) 2.95", "I5–F(l) 2.99"]}}, "notes": ["In RPBE the reactant lies above the free molecule at this structure, so barriers and rates from that state mean little there."], "doubts": ["Some of these results are doubtful; see the notes after them."], "notes_on_the_results": {"doubts": ["SiH2I2*, with the layer, moves an atom of the slab by about 1.47 Å, so it doesn't simply lie on the face as that was cut.", "In rev-vdW-DF2 2 of 5 starts of SiH2I2* didn't stay as they were. The lowest of those moved an atom of the surface by 2.1 Å, 0.03 eV below the given state, which may be short-lived.", "I*, with the layer, moves an atom of the slab by about 1.71 Å, so it doesn't simply lie on the face as that was cut.", "SiH2I*, with the layer, moves an atom of the slab by about 1.3 Å, so it doesn't simply lie on the face as that was cut.", "The top, with the layer, moves an atom of the slab by about 1.87 Å, so it doesn't simply lie on the face as that was cut."]}, "run_times": ["a search for a fragment's layers with the learned potential PET-MAD (113 atoms): 2,383 s on 16 vCPUs (AMD EPYC).", "anneals by molecular dynamics, and relaxations with a learned potential, and not DFT (102 atoms): 85 s on one shared H100.", "relaxations with a learned potential, and not DFT (102 atoms): 3 s on one shared H100.", "rev-vdW-DF2 relaxation of a slab in our DFT code, 5 runs (102 atoms): 80 to 136 s each on 16 vCPUs (AMD EPYC, Intel Xeon).", "rev-vdW-DF2 single point on a slab in our DFT code, with a search for lower electronic states, 3 runs (102 to 107 atoms): 19 to 342 s each on 16 vCPUs (AMD EPYC, Intel Xeon).", "a search for a fragment's poses with the learned potential PET-MAD (89 atoms): 543 s on 16 vCPUs (AMD EPYC).", "a search for a step's saddles with the learned potential PET-MAD, 2 runs (89 to 107 atoms): 1,370 to 4,306 s each on 16 vCPUs (AMD EPYC, Intel Xeon).", "a search for a fragment's poses among spectators with the learned potential PET-MAD (107 atoms): 852 s on 16 vCPUs (AMD EPYC).", "rev-vdW-DF2 search for a saddle and its ends in our DFT code, with the learned potential PET-MAD choosing the steps (107 atoms): 1,151 s on 16 vCPUs (AMD EPYC).", "r²SCAN+rVV10 single point on a slab in our DFT code, with a search for lower electronic states, 2 runs (102 to 107 atoms): 132 to 147 s each on 16 vCPUs (AMD EPYC).", "optB88-vdW single point on a slab in our DFT code, with a search for lower electronic states, 2 runs (102 to 107 atoms): 37 to 59 s each on 16 vCPUs (AMD EPYC).", "RPBE single point on a slab in our DFT code, with a search for lower electronic states, 2 runs (102 to 107 atoms): 23 to 39 s each on 16 vCPUs (AMD EPYC).", "rev-vdW-DF2 relaxation of a held top in our DFT code, with the learned potential PET-MAD choosing the steps (107 atoms): 238 s on 16 vCPUs (Intel Xeon).", "rev-vdW-DF2 force constants of an adsorbate by finite differences in our DFT code (107 atoms): 982 s on 16 vCPUs (Intel Xeon)."]}